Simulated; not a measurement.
{"formula": "RbTlClF", "space_group": "P3m1", "property": "spin–orbit splittings at the band edges", "method": {"name": "r²SCAN with spin–orbit coupling", "program": "dft", "known_error": "In our tests on 11 semiconductors with no atom heavier than tellurium, r²SCAN's split-off energies were typically 5% under the measured ones (in Carrier and Wei, arXiv:cond-mat/0403409), while its gaps are usually too narrow, and its spin splittings have had only one test against measurement (Sakano et al., arXiv:1205.3005)."}, "notes": ["The bands, and so the gap, were made self-consistent with spin–orbit coupling, with no atom moved.", "Coordinates of k are in the reciprocal axes of the conventional cell.", "The remaining notes are on the crystal's structure and ground state.", "Without spin–orbit coupling, the gap in r²SCAN+rVV10 of a halide of Tl or Pb is typically about 10% too narrow.", "With spin–orbit coupling a gap in r²SCAN+rVV10 is usually too narrow, so it needn't be nearer the real one than the gap without."], "structure": {"cell": {"a": 4.073, "c": 7.342}, "sites": [["Rb", "1a", 0, 0, 0], ["Tl", "1b", "1/3", "2/3", 0.421], ["Cl", "1c", "2/3", "1/3", 0.6961], ["F", "1c", "2/3", "1/3", 0.1992]], "relaxed_in": "r²SCAN+rVV10", "starting_structure": "a calculated one from the Alexandria database"}, "values": {"r²SCAN_gap_without_the_coupling_eV": 4.04, "r²SCAN_gap_with_the_coupling_eV": 3.8, "valence_top_at": "K", "conduction_bottom_at": "near k = (0.46, 0.08, 0.5)", "valence_spin_splitting_meV": 32, "conduction_spin_splitting_meV": 150, "conduction_spin_splitting_coefficient_α_eV_Å": 0.56}, "ground_state": {"method": "r²SCAN+rVV10", "program": "dft", "energy_above_hull_meV_per_atom": 68, "magnetic_order": "none"}, "notes_on_the_results": {"notes": ["Without the coupling, neither edge is a threefold level that lies clear of the other bands, so no split-off energy is given.", "Spins at the valence edge: the band's two branches lie 32 meV apart, with their spins along [0 0 1]. The edge is a valley away from the k-points at which time reversal makes them meet, so it has no linear coefficient. Of such points the band comes nearest to the edge at L, 92 meV lower, near which its branches part by 2αk, with α of 0.08 eV Å along [0 1 0], under 0.05 roughly along [3 1 −1], and next to nothing at right angles to both.", "Spins at the conduction edge: the band's two branches lie 151 meV apart. The edge lies 0.129 Å⁻¹ from L, where time reversal makes them meet, and 32 meV lower than the band there. Near L they part by 2αk, with a linear coefficient α of 0.56 eV Å along [0 1 0], 0.25 roughly along [2 1 0], and next to nothing at right angles to both. The spins mix Rashba's pattern with Dresselhaus's. Their component along any one axis makes up at most 82% of their squared length, with each direction of k weighted by its splitting squared. Rashba's pattern makes up 58% of the spins' squared length, with the same weights."]}, "run_times": {"this_property": ["r²SCAN single point, 2 runs (4 atoms): 6 s (108 k-points) and 11 s (405 k-points) on 4 vCPUs (Intel Xeon).", "r²SCAN single point with band energies, 2 runs (4 atoms, 108 k-points): 8 s (bands at 71 k-points) and 8 s (bands at 8 k-points) on 4 vCPUs (Intel Xeon).", "r²SCAN+SOC single point with band energies (4 atoms, 108 k-points, with a search for the band edges over many further k-points): 6 s on 16 vCPUs (Intel Xeon).", "Together these used 3.8 vCPU-minutes."]}}